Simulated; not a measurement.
{"property": "XPS core-level shifts at a defect", "host": "monoclinic HfO₂", "formula": "HfO2", "space_group": "P2_1/c", "defect": "C on a site of O next to W on a site of Hf", "symbol": "C_O–W_Hf(0)", "charge": 0, "series": ["Core-level shifts of C in monoclinic HfO₂", "Core-level shifts of W in monoclinic HfO₂", "Core-level shifts of the host's atoms around a guest on a site of O next to W on a site of Hf in monoclinic HfO₂"], "method": "Every value is calculated by DFT, and not measured, in the plane-wave PAW program VASP 6.6.1. The cell has 144 sites, on a lattice from r²SCAN in our DFT code, with one mean-value k-point, a cutoff of 410 eV and the PAW files C, Hf_sv_GW, O and W_sv. The start is the lowest state of this charge in an earlier search of many sites, shapes and spins, in r²SCAN and HSE06. Its relaxation is in the meta-GGA r²SCAN, as a closed shell. That state's bonds, charges and core levels are used to choose at most three atoms, within 5.5 Å of the defect. On that structure, r²SCAN, the screened hybrid HSE06 and the GGA PBEsol give each one's binding energy as the difference of two total energies (ΔSCF), without and with a whole core hole. Its electron leaves the cell, the valence electrons relax, and the atoms and the other core electrons are held. The hole has no spin, and there is no spin–orbit coupling. Such an energy holds a constant of the PAW file, so only its shift is given, from a reference in the same supercell. Our own code aligns each cell with the perfect one by its far atoms' core levels, and takes out the potential of a charged defect's images, as Kumagai and Oba's point charges (Phys. Rev. B 89, 195205) in the crystal's calculated static permittivity. Bader charges are from critic2, with the smooth valence density summed in the whole density's basins, so they can differ from all-electron ones. The warm-ups start from neutral atoms' density, which in a charged cell draws a harmless warning from VASP's mixer (BRMIX).", "definitions": "A positive shift is to a higher binding energy. It's that between two peaks of one sample, with one Fermi level, in the limit of few defects. A defect that moves the Fermi level also moves all the peaks together, which isn't counted. A charged defect's own potential is counted, with no screening by free carriers or by a nearby defect of the other sign. The initial-state part is from the Kohn–Sham core level in the ground state, and the screening part is the rest, which is negative where the electrons screen the hole better than at the reference. The final state is the one that an SCF with a closed shell reached, and there are no satellites, widths or intensities. Few atoms lie beside a dilute defect, so a shift doesn't show that its peak could be seen. A small v is a vacancy.", "lab_check": "This method missed its lab check, whose mark was a mean miss of 25%. On 36 shifts of a host's atom with one or two known bonds changed, r²SCAN's mean miss was 0.63 eV, or 56% of the measured shifts' mean size (59% in HSE06 and 52% in PBEsol). Of the 34 that were measured at 0.3 eV or more, it gave 33 the right sign and 1 almost no shift, but it gave the smaller shift of Si–H in silicon the wrong sign. All are lines of O, C, Si, Ge or As, so no metal's line was checked, and none was measured at a lone defect in a bulk crystal. They are of the same bond at a surface, at an interface or in a film, where its strain, screening and charge differ. Our shift was too large in 13 of the 14 where our defect was charged (mostly O–H), and too small in 15 of the 22 where it was neutral. On 6 shifts between two forms of a guest, mostly in heavily doped or implanted samples, r²SCAN's mean miss was 2.55 eV (89%), with every sign right. Most of that miss is from two shifts in SiO₂ between forms of opposite charge, which it made about 2.5 times too large.", "known_error": "In our tests in r²SCAN, a cell about twice as large moved 35 shifts at 16 charged defects by a mean 0.02 eV (1.5% of their mean size) and at most 0.08, and 12 shifts at 6 neutral ones by a mean 0.04 eV (6%) and at most 0.15, at a deep defect in silicon. A cutoff of 600 eV with harder PAW files for the light elements moved 20 shifts by a mean 0.01 eV (0.7%). Like atoms' core levels in the perfect cells differ by up to 0.04 eV, and mostly by under 0.01, so a shift of under 0.1 eV means little. Searching 61 defects again, with three times the random moves, found a lower state at 7 of their 183 stable charges (4%).", "notes": ["In our tests on a few gas molecules, this PAW file for Hf, with its frozen core, made Hf 4f shifts from the HfO₂ molecule's line about 0.3 eV (19%) larger than all-electron ΔSCF's in PySCF."], "lines": [{"line": "C 1s", "atom": "C1", "which": "the defect's own C", "neighbours_in_r²SCAN": "1 W at 1.77 Å and 2 Hf at 2.20 to 2.26 Å", "Bader_charge_in_r²SCAN_e": -1.2, "against": "the line of C_i(+4) in the same crystal", "shift_eV": {"r²SCAN": -10.34, "HSE06": -10.33, "PBEsol": -9.79}, "agreement_between_methods": "The three methods agree on the sign. They span 0.55 eV, or 5% of their mean size.", "parts_in_r²SCAN_eV": {"initial_state": -8.97, "screening": -1.37}, "alignment_and_images_included_in_r²SCAN_eV": -0.78, "reference_sites_in_r²SCAN": [{"neighbours": "4 O at 1.39 to 1.43 Å and 4 Hf at 2.61 to 2.81 Å", "Bader_charge_e": 2.1}]}, {"line": "W 4f", "atom": "W2", "which": "the defect's own W", "neighbours_in_r²SCAN": "1 C at 1.77 Å and 6 O at 2.02 to 2.47 Å", "Bader_charge_in_r²SCAN_e": 2.4, "against": "the line of W_Hf(+2) in the same crystal", "shift_eV": {"r²SCAN": -3.06, "HSE06": -3.42, "PBEsol": -2.81}, "agreement_between_methods": "The three methods agree on the sign. They span 0.61 eV, or 20% of their mean size.", "parts_in_r²SCAN_eV": {"initial_state": -3.09, "screening": 0.03}, "alignment_and_images_included_in_r²SCAN_eV": -0.37, "reference_sites_in_r²SCAN": [{"neighbours": "7 O at 1.87 to 2.19 Å", "Bader_charge_e": 3.05}]}, {"line": "Hf 4f", "atom": "Hf7", "which": "the Hf whose bonds the defect changes most, or one of several such, which is on or near a site of its own, 2.2 Å from the nearest part of the defect", "neighbours_in_r²SCAN": "6 O at 2.04 to 2.24 Å and 1 C at 2.20 Å", "Bader_charge_in_r²SCAN_e": 2.56, "against": "the line of Hf in the perfect crystal", "shift_eV": {"r²SCAN": -0.42, "HSE06": -0.41, "PBEsol": -0.41}, "agreement_between_methods": "The three methods agree on the sign. They span 0.01 eV, or 2% of their mean size.", "parts_in_r²SCAN_eV": {"initial_state": -0.24, "screening": -0.18}, "alignment_and_images_included_in_r²SCAN_eV": -0.01, "reference_sites_in_r²SCAN": [{"neighbours": "7 O at 2.04 to 2.25 Å", "Bader_charge_e": 2.65}]}], "structure_in_r²SCAN": {"shape": "One C lies on a 3-fold site of O, with 1 W at 1.77 Å, 2 Hf at 2.20 to 2.26 Å and 4 O at 2.60 to 2.73 Å. One W lies on a 7-fold site of Hf, with 1 C at 1.77 Å and 6 O at 2.02 to 2.47 Å. Those two atoms are 1.77 Å apart. The site of O that holds C is of kind 2 of 2, which has 3 Hf at 2.04 to 2.14 Å in the perfect crystal.", "largest_force_eV_per_Å": 0.03, "triplet_above_the_closed_shell_at_this_structure_and_k_point_eV": 2.47, "nearest_and_most_shifted_atoms": {"columns": "atom, x, y and z (Å from the defect's middle), Bader charge (e), and initial-state shift (eV; C 1s, Hf 4f, O 1s and W 4f) from its own site in the perfect crystal, or for one of the defect's own atoms from its reference", "rows": ["C1 0.548 0.633 -0.292 -1.20 -8.97", "W2 -0.548 -0.633 0.292 +2.40 -3.09", "O3 1.000 -1.882 0.633 -1.25 +0.33", "O4 0.046 -0.197 2.236 -1.25 +0.37", "O5 -2.130 0.339 1.258 -1.31 +0.33", "O6 -1.197 -2.136 -1.052 -1.32 +0.19", "Hf7 2.350 1.890 -0.118 +2.56 -0.24", "O8 -1.818 0.287 -1.312 -1.31 +0.14", "Hf9 -0.177 1.404 -2.291 +2.59 -0.02", "O10 -1.753 -2.368 1.566 -1.32 -0.25", "O11 1.542 2.513 -2.000 -1.29 +0.02", "O12 1.025 -0.057 -3.041 -1.29 +0.00", "O13 2.939 0.378 1.296 -1.35 +0.02", "O14 1.131 3.365 0.597 -1.29 +0.03", "O15 3.385 0.313 -1.324 -1.35 +0.03", "O16 -1.249 2.964 -1.093 -1.35 +0.02", "Hf17 1.841 -1.189 2.500 +2.65 +0.12"]}, "references": {"C_i(+4)": "One C lies between the sites, with 4 O at 1.39 to 1.43 Å and 4 Hf at 2.61 to 2.81 Å. Of the host's other atoms, these have drawn apart: Hf–O from 2.14 to 2.90 Å, O–Hf from 2.16 to 2.97 Å and Hf–O from 2.14 to 2.81 Å.", "W_Hf(+2)": "One W lies on a 7-fold site of Hf, with 7 O at 1.87 to 2.19 Å."}, "primitive_cell_Å": ["5.1136 0.0000 -0.0068", "0.0000 5.1816 0.0000", "-0.8647 0.0000 5.2237"], "supercell_matrix": [[-1, 2, -1], [1, 2, 1], [2, -1, -1]], "nearest_image_Å": 12.4}, "run_times": ["r²SCAN relaxation in VASP, with core levels and a triplet's single point, 3 runs (144 to 145 atoms): 564 to 991 s each on 16 vCPUs (AMD EPYC, Intel Xeon).", "r²SCAN relaxation of the perfect cell in VASP, with core levels and Bader charges (144 atoms): 341 s on 16 vCPUs (AMD EPYC).", "r²SCAN single point in VASP, and its Bader charges in critic2, 4 runs (144 to 145 atoms): 242 to 274 s each on 16 vCPUs (AMD EPYC, Intel Xeon).", "r²SCAN single points without a core hole and with each, in VASP, from a semilocal warm-up, 5 runs (144 to 145 atoms): 415 to 999 s each on 16 vCPUs (AMD EPYC, Intel Xeon).", "HSE06 single point without a core hole, in VASP, from a semilocal warm-up, 4 runs (144 to 145 atoms): 1,089 to 2,085 s each on 16 vCPUs (AMD EPYC, Intel Xeon).", "HSE06 single point with a core hole, in VASP, from a semilocal warm-up, 8 runs (144 to 145 atoms): 1,254 to 2,231 s each on 16 vCPUs (AMD EPYC, Intel Xeon).", "PBEsol single points without a core hole and with each, in VASP, from a semilocal warm-up, 5 runs (144 to 145 atoms): 272 to 549 s each on 16 vCPUs (AMD EPYC).", "PBEsol single point without a core hole, in VASP, from a semilocal warm-up (144 atoms): 222 s on 16 vCPUs (AMD EPYC)."]}